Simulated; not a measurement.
{"material": "P2₁3 CoSi(110) on Pnma Ir₂Si(010)", "family": "joints between two conductors", "design": {"substrate": "Ir2Si", "film": "CoSi", "fit": 1}, "method": "One abrupt interface between two stoichiometric slabs in vacuum, at 0 K, with the film strained to the substrate. Indices are on the axes of each space group's standard setting. Each crystal was relaxed beforehand in r²SCAN+rVV10 in VASP. The learned potential PET-MAD ranked its faces and endings, and with D3 chose the arrangement, and but for magnetic metals and some other magnets set the film's thinning and inner displacements and each slab's far face, which DFT holds as they are. r²SCAN+rVV10 in our DFT code (PAW, 480 eV, dipole correction) relaxed up to 6 Å on each side of the interface, and the same atoms of each slab alone, for up to three pairs of endings. The values are those of the pair with the highest work of separation less the cost of its two cuts, which is the potential's less what the bare slabs gain in DFT.", "check_against_measurements": {"summary": "The works were compared with published values for 30 pairs. The 6 pairs of solid elements, whose values rest on estimated surface energies, were 0.27 J/m² off (root mean square), but the 24 of a metal on a carbide, nitride or boride, mostly measured as liquid drops and then raised by 28% (the median by which the solid metals' calculated surface energies exceed their liquids' measured surface tensions), were 1.3 J/m² too high on average, and their differences hardly beat predicting none (1.15 against 1.26 J/m²). The work functions of 41 faces, nearly all of elements, were 0.31 eV off, and 0.11 eV too low on average. Works between other compounds, and the distance, are unchecked. About a fifth of the library was added after this comparison: most of its magnets, ordered alloys and semimetals, every crystal of over 24 atoms, and those with Pr, Nd or a noble gas.", "properties": {"work of separation": {"bar": "missed, with an error in a change of 1.18 J/m², against a bar of 0.45 and 1.44 for predicting no change", "least_change_taken_as_resolved": "1.45 J/m²"}, "contact potential": {"bar": "missed, with an error in a change of 0.41 eV, against a bar of 0.30 and 0.82 for predicting no change", "least_change_taken_as_resolved": "0.45 eV"}}}, "warnings": ["Nothing tests how far the two crystals would react in time, or whether this interface could be grown. Other faces, endings or oxygen contents can give very different values."], "substrate": {"formula": "Ir2Si", "space_group": "Pnma", "lattice_lengths_A": [5.265, 3.976, 7.646], "face": "(010)", "cells_in_the_ending": 1, "outer_planes_before_relaxing": "Ir₄Si₂, Ir₄Si₂ at 2.0 Å", "on_the_relaxed_bare_face": "each element's outermost atom lies at a depth of 0.0 Å for Si and 0.1 Å for Ir", "bare_work_function_eV": 5.2}, "film": {"formula": "CoSi", "space_group": "P2_13", "lattice_lengths_A": [4.376, 4.376, 4.376], "face": "(110)", "cells_in_the_ending": 1, "outer_planes_before_relaxing": "Si, CoSi at 0.6 Å, Co₂ at 1.4 Å, CoSi at 2.1 Å", "on_the_relaxed_bare_face": "each element's outermost atom lies at a depth of 0.0 Å for Si and 0.6 Å for Co", "note": "The lattice lengths are the unstrained crystal's, and the bare levels the strained film's.", "bare_work_function_eV": 5.1}, "fit": "3 cells of CoSi(110) on 2 of Ir₂Si(010), with [1-11] along [001], in 80.5 Å² and 168 atoms; the film is strained by +0.9% and −1.8% in the plane and +0.5% along its normal", "values": {"work_of_separation_J_per_m2": 3.79, "shortest_distance_across_A": 2.31, "contact_potential_eV": -0.1}, "standard_errors": {}, "definitions": {"work_of_separation_J_per_m2": "The energy to part the interface into two relaxed slabs, with the film still strained.", "shortest_distance_across_A": "The shortest distance between an atom of the substrate and one of the film.", "contact_potential_eV": "The film's work function less the substrate's, on the bare faces that join."}, "search": ["the learned potential PET-MAD, with D3's dispersion, relaxed 32 placings, and has a work of separation of 4.08 J/m² for this one", "Ir₂Si ends, before relaxing and in one cell of its face, in Ir₄Si₂, Ir₄Si₂ at 2.0 Å", "CoSi ends, before relaxing and in one cell of its face, in Si, CoSi at 0.6 Å, Co₂ at 1.4 Å, CoSi at 2.1 Å", "CoSi is chiral, and the search may have laid it in either hand"], "other_endings": [], "bonding": "shortest distance across 2.31 Å (Si–Si, the film's atom first); contacts within 1.17 times their covalent radii and 0.7 Å of both atoms' shortest: Si–Si 3.7 per nm² at 2.31–2.56 Å, Co–Si 5.0 per nm² at 2.31–2.62 Å, Si–Ir 18.6 per nm² at 2.32–2.85 Å, Co–Ir 13.7 per nm² at 2.49–2.94 Å", "structure": {"cell_A": [[0.0, 7.646, 0.0], [-10.529, 0.0, 0.0], [0.0, 0.0, 38.4]], "symbols": "Ir Ir Ir Ir Si Si Ir Ir Ir Ir Si Si Ir Ir Ir Ir Si Si Ir Ir Ir Ir Si Si Ir Ir Ir Ir Si Si Ir Ir Ir Ir Si Si Ir Ir Ir Ir Si Si Ir Ir Ir Ir Si Si Ir Ir Ir Ir Si Si Ir Ir Ir Ir Si Si Ir Ir Ir Ir Si Si Ir Ir Ir Ir Si Si Si Co Si Co Co Co Si Si Si Co Si Co Co Co Si Si Si Co Si Co Co Co Si Si Si Co Si Co Co Co Si Si Si Co Si Co Co Co Si Si Si Co Si Co Co Co Si Si Si Co Si Co Co Co Si Si Si Co Si Co Co Co Si Si Si Co Si Co Co Co Si Si Si Co Si Co Co Co Si Si Si Co Si Co Co Co Si Si Si Co Si Co Co Co Si Si", "substrate_atoms": 72, "positions_from_the_learned_potential_A": [[-2.55, 2.29, 7.64], [-5.18, 1.53, 7.64], [-1.8, 7.08, 7.62], [-4.43, 4.39, 7.62], [-1.6, 4.52, 7.53], [-4.24, 6.94, 7.53], [-2.75, 5.4, 9.56], [-0.12, 6.07, 9.56], [-3.51, 0.5, 9.58], [-0.88, 3.32, 9.59], [-3.73, 3.07, 9.53], [-1.1, 0.75, 9.53], [-2.52, 2.28, 11.52], [-5.15, 1.55, 11.52], [-1.78, 7.1, 11.54], [-4.41, 4.37, 11.54], [-1.57, 4.6, 11.55], [-4.2, 6.87, 11.55], [-2.72, 5.38, 13.51], [-0.11, 6.13, 13.51], [-3.54, 0.57, 13.52], [-0.91, 3.23, 13.53], [-3.68, 3.02, 13.49], [-1.09, 0.78, 13.51], [-2.54, 2.2, 15.54], [-5.2, 1.58, 15.65], [-1.8, 7.14, 15.44], [-4.31, 4.28, 15.43], [-1.68, 4.66, 15.63], [-4.16, 6.96, 15.51], [-2.95, 4.96, 17.79], [-0.26, 6.06, 17.56], [-3.53, 0.54, 17.64], [-0.81, 3.22, 17.41], [-4.1, 2.91, 17.52], [-1.04, 0.76, 17.39], [-7.81, 2.29, 7.64], [-10.44, 1.53, 7.64], [-7.06, 7.08, 7.62], [-9.69, 4.39, 7.62], [-6.87, 4.52, 7.53], [-9.5, 6.94, 7.53], [-8.01, 5.4, 9.56], [-5.38, 6.07, 9.56], [-8.77, 0.5, 9.58], [-6.14, 3.32, 9.59], [-9.0, 3.07, 9.53], [-6.36, 0.75, 9.53], [-7.78, 2.28, 11.52], [-10.41, 1.55, 11.52], [-7.04, 7.1, 11.54], [-9.67, 4.37, 11.54], [-6.83, 4.6, 11.55], [-9.47, 6.87, 11.55], [-8.0, 5.36, 13.56], [-5.37, 6.09, 13.55], [-8.75, 0.57, 13.51], [-6.11, 3.24, 13.5], [-9.0, 3.06, 13.5], [-6.32, 0.78, 13.51], [-7.8, 2.25, 15.48], [-10.38, 1.53, 15.5], [-7.07, 7.18, 15.48], [-9.79, 4.38, 15.4], [-6.73, 4.51, 15.53], [-9.47, 6.88, 15.61], [-8.08, 5.43, 17.32], [-5.41, 5.91, 17.26], [-8.81, 0.56, 17.76], [-6.52, 2.65, 17.91], [-8.9, 3.24, 17.33], [-6.42, 0.29, 17.75], [-0.16, 7.32, 30.87], [-5.1, 3.08, 30.3], [-3.02, 2.26, 30.33], [-1.02, 3.12, 29.65], [-1.82, 0.51, 29.48], [-3.24, 4.16, 28.73], [-10.27, 1.39, 28.96], [-4.65, 2.32, 28.22], [-2.01, 2.28, 27.86], [-3.37, 0.52, 27.26], [-1.26, 7.41, 27.28], [-9.74, 0.53, 26.6], [-3.6, 3.07, 26.35], [-1.48, 1.6, 25.72], [-1.48, 3.9, 25.72], [-2.89, 7.41, 25.16], [-0.27, 7.4, 24.76], [-5.13, 3.08, 24.19], [-3.02, 2.3, 24.17], [-0.96, 3.07, 23.53], [-1.85, 0.53, 23.3], [-3.24, 4.15, 22.68], [-10.24, 1.34, 22.64], [-4.65, 2.33, 22.04], [-2.05, 2.33, 21.66], [-3.36, 0.55, 21.14], [-1.25, 7.43, 21.14], [-9.74, 0.5, 20.48], [-3.58, 3.12, 20.2], [-1.59, 1.54, 19.51], [-1.51, 3.95, 19.54], [-2.04, 6.89, 18.96], [-7.17, 2.22, 30.87], [-1.59, 5.63, 30.3], [-10.04, 4.81, 30.33], [-8.04, 5.67, 29.65], [-8.84, 3.06, 29.48], [-10.26, 6.71, 28.73], [-6.76, 3.94, 28.96], [-1.14, 4.87, 28.22], [-9.03, 4.83, 27.86], [-10.38, 3.07, 27.26], [-8.28, 2.31, 27.28], [-6.23, 3.08, 26.6], [-0.09, 5.62, 26.35], [-8.5, 4.15, 25.72], [-8.5, 6.45, 25.72], [-9.91, 2.31, 25.16], [-7.29, 2.31, 24.76], [-1.61, 5.63, 24.2], [-10.03, 4.85, 24.17], [-7.98, 5.62, 23.52], [-8.87, 3.07, 23.29], [-10.24, 6.7, 22.66], [-6.73, 3.9, 22.62], [-1.15, 4.86, 22.08], [-9.04, 4.84, 21.65], [-10.42, 3.06, 21.13], [-8.26, 2.27, 21.05], [-6.2, 3.09, 20.51], [-0.11, 5.63, 20.26], [-8.49, 4.03, 19.59], [-8.62, 6.42, 19.46], [-9.97, 2.21, 19.11], [-3.66, 4.77, 30.87], [-8.61, 0.53, 30.3], [-6.53, 7.36, 30.33], [-4.53, 0.57, 29.65], [-5.33, 5.61, 29.48], [-6.75, 1.61, 28.73], [-3.25, 6.48, 28.96], [-8.16, 7.41, 28.22], [-5.52, 7.38, 27.86], [-6.88, 5.62, 27.26], [-4.77, 4.86, 27.28], [-2.72, 5.63, 26.6], [-7.11, 0.52, 26.35], [-4.99, 6.7, 25.72], [-4.99, 1.35, 25.72], [-6.4, 4.86, 25.16], [-3.78, 4.86, 24.76], [-8.63, 0.52, 24.18], [-6.52, 7.4, 24.16], [-4.48, 0.53, 23.52], [-5.37, 5.63, 23.29], [-6.75, 1.59, 22.64], [-3.24, 6.45, 22.64], [-8.15, 7.41, 22.02], [-5.53, 7.44, 21.63], [-6.89, 5.65, 21.1], [-4.76, 4.87, 21.05], [-2.72, 5.61, 20.56], [-7.12, 0.51, 20.14], [-4.9, 6.8, 19.57], [-4.94, 1.44, 19.5], [-6.38, 4.84, 19.08]], "relaxed_positions_A": [[-2.55, 2.29, 7.64], [-5.18, 1.53, 7.64], [-1.8, 7.08, 7.62], [-4.43, 4.39, 7.62], [-1.6, 4.52, 7.53], [-4.24, 6.94, 7.53], [-2.75, 5.4, 9.56], [-0.12, 6.07, 9.56], [-3.51, 0.5, 9.58], [-0.88, 3.32, 9.59], [-3.73, 3.07, 9.53], [-1.1, 0.75, 9.53], [-2.52, 2.28, 11.52], [-5.15, 1.55, 11.52], [-1.78, 7.1, 11.54], [-4.41, 4.37, 11.54], [-1.57, 4.6, 11.55], [-4.2, 6.87, 11.55], [-2.71, 5.36, 13.51], [-0.11, 6.15, 13.51], [-3.54, 0.58, 13.53], [-0.89, 3.22, 13.52], [-3.7, 3.02, 13.51], [-1.11, 0.79, 13.53], [-2.55, 2.24, 15.54], [-5.22, 1.51, 15.67], [-1.79, 7.13, 15.45], [-4.32, 4.33, 15.45], [-1.65, 4.66, 15.62], [-4.13, 6.89, 15.5], [-2.88, 5.0, 17.76], [-0.24, 6.1, 17.63], [-3.53, 0.56, 17.63], [-0.8, 3.2, 17.42], [-4.11, 2.96, 17.5], [-1.05, 0.75, 17.41], [-7.81, 2.29, 7.64], [-10.44, 1.53, 7.64], [-7.06, 7.08, 7.62], [-9.69, 4.39, 7.62], [-6.87, 4.52, 7.53], [-9.5, 6.94, 7.53], [-8.01, 5.4, 9.56], [-5.38, 6.07, 9.56], [-8.77, 0.5, 9.58], [-6.14, 3.32, 9.59], [-9.0, 3.07, 9.53], [-6.36, 0.75, 9.53], [-7.78, 2.28, 11.52], [-10.41, 1.55, 11.52], [-7.04, 7.1, 11.54], [-9.67, 4.37, 11.54], [-6.83, 4.6, 11.55], [-9.47, 6.87, 11.55], [-8.02, 5.36, 13.55], [-5.38, 6.1, 13.53], [-8.73, 0.59, 13.51], [-6.12, 3.24, 13.5], [-8.99, 3.06, 13.53], [-6.33, 0.78, 13.53], [-7.77, 2.26, 15.52], [-10.36, 1.51, 15.53], [-7.07, 7.1, 15.48], [-9.81, 4.39, 15.42], [-6.72, 4.55, 15.52], [-9.46, 6.85, 15.61], [-8.07, 5.4, 17.38], [-5.39, 5.93, 17.33], [-8.77, 0.58, 17.75], [-6.49, 2.7, 17.92], [-8.93, 3.23, 17.35], [-6.38, 0.32, 17.75], [-0.15, 7.32, 30.96], [-5.1, 3.08, 30.38], [-3.01, 2.26, 30.41], [-1.01, 3.12, 29.73], [-1.82, 0.51, 29.56], [-3.23, 4.16, 28.82], [-10.26, 1.38, 29.05], [-4.65, 2.31, 28.31], [-2.01, 2.28, 27.94], [-3.36, 0.52, 27.34], [-1.26, 7.41, 27.36], [-9.74, 0.53, 26.68], [-3.6, 3.07, 26.44], [-1.47, 1.6, 25.8], [-1.47, 3.9, 25.8], [-2.89, 7.4, 25.24], [-0.26, 7.4, 24.84], [-5.13, 3.08, 24.26], [-3.01, 2.3, 24.24], [-0.96, 3.07, 23.6], [-1.84, 0.53, 23.35], [-3.24, 4.14, 22.75], [-10.23, 1.34, 22.71], [-4.65, 2.33, 22.11], [-2.03, 2.32, 21.71], [-3.34, 0.53, 21.13], [-1.23, 7.4, 21.2], [-9.74, 0.5, 20.52], [-3.58, 3.09, 20.27], [-1.6, 1.53, 19.51], [-1.51, 3.93, 19.56], [-2.09, 6.91, 19.01], [-7.17, 2.22, 30.96], [-1.59, 5.63, 30.38], [-10.03, 4.8, 30.41], [-8.03, 5.67, 29.73], [-8.84, 3.06, 29.56], [-10.25, 6.71, 28.82], [-6.75, 3.93, 29.05], [-1.14, 4.86, 28.31], [-9.03, 4.83, 27.94], [-10.38, 3.07, 27.34], [-8.28, 2.31, 27.36], [-6.23, 3.08, 26.68], [-0.09, 5.62, 26.44], [-8.49, 4.15, 25.8], [-8.49, 6.45, 25.8], [-9.91, 2.31, 25.24], [-7.28, 2.3, 24.84], [-1.61, 5.63, 24.27], [-10.02, 4.84, 24.24], [-7.97, 5.63, 23.59], [-8.86, 3.06, 23.35], [-10.23, 6.68, 22.72], [-6.73, 3.9, 22.7], [-1.15, 4.85, 22.14], [-9.03, 4.83, 21.71], [-10.41, 3.04, 21.17], [-8.25, 2.27, 21.12], [-6.2, 3.1, 20.54], [-0.11, 5.6, 20.31], [-8.47, 4.02, 19.62], [-8.63, 6.42, 19.5], [-9.95, 2.21, 19.15], [-3.66, 4.77, 30.96], [-8.6, 0.53, 30.38], [-6.52, 7.35, 30.41], [-4.52, 0.57, 29.73], [-5.33, 5.61, 29.56], [-6.74, 1.61, 28.82], [-3.24, 6.48, 29.05], [-8.16, 7.41, 28.31], [-5.52, 7.38, 27.94], [-6.87, 5.61, 27.34], [-4.77, 4.86, 27.36], [-2.72, 5.62, 26.68], [-7.11, 0.52, 26.44], [-4.98, 6.7, 25.8], [-4.98, 1.35, 25.8], [-6.4, 4.86, 25.24], [-3.77, 4.85, 24.84], [-8.63, 0.53, 24.25], [-6.51, 7.4, 24.23], [-4.47, 0.54, 23.58], [-5.36, 5.62, 23.35], [-6.74, 1.58, 22.69], [-3.23, 6.45, 22.71], [-8.15, 7.41, 22.08], [-5.53, 7.43, 21.69], [-6.89, 5.65, 21.15], [-4.75, 4.86, 21.13], [-2.73, 5.59, 20.59], [-7.13, 0.51, 20.17], [-4.9, 6.83, 19.59], [-4.93, 1.46, 19.52], [-6.38, 4.87, 19.13]], "largest_force_eV_per_A": 0.064}, "run_times": ["structure search with the learned potential PET-MAD and D3 (168 atoms): 208 s on 16 vCPUs (Intel Xeon).", "r²SCAN+rVV10 relaxation of a slab in our DFT code, 3 runs (72 to 168 atoms): 126 to 581 s each on 16 vCPUs (Intel Xeon).", "r²SCAN+rVV10 single point of a slab in our DFT code, 3 runs (72 to 168 atoms): 105 to 494 s each on 16 vCPUs (Intel Xeon)."]}